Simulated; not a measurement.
{"formula": "La6PtN4", "space_group": "Cmcm", "property": "band gap", "method": {"name": "HSE06, without phonons or spin–orbit coupling", "program": "dft", "known_error": "In our tests HSE06 left no gap in two magnets that are measured to have one of about 1 eV or more."}, "notes": ["The calculation keeps the crystal's symmetry, so it could miss a gap that needs orbitals or charges to order, or atoms to pair."], "caution": "The crystal's structure or ground state is in some doubt; see the notes after the results.", "structure": {"cell": {"a": 3.788, "b": 12.534, "c": 19.681}, "sites": [["La", "4a", 0, 0, 0], ["La", "4c", 0, 0.1567, 0.25], ["La", "8f", 0, 0.279, 0.5778], ["La", "8f", 0, 0.4554, 0.1522], ["Pt", "4c", 0, 0.8328, 0.25], ["N", "8f", 0, 0.0863, 0.1219], ["N", "8f", 0, 0.3598, 0.0395]], "relaxed_in": "r²SCAN", "starting_structure": "a guess, made by putting other elements into another crystal's structure, and relaxing or resizing it with learned potentials"}, "values": {"band_gap_eV": 0.0}, "ground_state": {"method": "r²SCAN", "program": "dft", "energy_above_hull_meV_per_atom": 33, "band_gap_eV": 0.0, "band_gap_with_spin_orbit_eV": 0.0, "magnetic_order": "ferromagnetic", "kind_of_order_is_decided_in_this_method": false}, "notes_on_the_results": {"notes": ["Neither spin has a gap at the Fermi level in HSE06.", "The remaining notes are on the crystal's structure and ground state.", "The magnetic order is undecided, since a rougher run with opposed spins, which are slight within the atomic spheres, ended near or below parallel spins and wasn't followed up. DFT often gives a metal weak moments that the real one lacks, so this one's may not be real."]}, "run_times": {"this_property": ["HSE06 single point with band energies (22 atoms, 54 k-points, bands at 12 k-points, spin-polarised): 5.7 min on 32 vCPUs (Intel Xeon).", "PBEsol+U single point (22 atoms, 12 k-points, spin-polarised): 31 s on 4 vCPUs (Intel Xeon).", "HSE06 single point (22 atoms, 54 k-points, spin-polarised): 4.6 min on 32 vCPUs (Intel Xeon).", "Together these used 5.5 vCPU-hours."]}}